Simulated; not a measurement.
{"formula": "Cs3Pu2HfTe6", "space_group": "C2/m", "property": "electric field gradients and quadrupole couplings", "method": {"name": "r²SCAN+rVV10", "program": "dft", "known_error": "In our tests on 74 crystals, none a known magnet or with a U, 83 quadrupole couplings lay typically 10% from the measured ones, but small ones can be far off, and in four salts with nearly degenerate d orbitals Fe's Mössbauer splittings were mostly 1.6 to 3 times too large."}, "notes": ["The gradients are for atoms at rest. Vzz is the tensor's principal value of largest size. A coupling is the size of eQVzz/h, for the isotope's tabulated quadrupole moment Q (Stone, IAEA, INDC(NDS)-0833, 2021). A site's number counts its element's sites in the structure's order.", "Spin–orbit coupling is left out, which can move the gradients at and beside Pu, Hf and Te. In our tests it moved some heavy elements' by next to nothing, and Bi's in Bi₂Se₃ by over half.", "The gradients are those of the magnetic state, whose order, uneven filling of the orbitals or slight distortion can give a site a gradient or an asymmetry that the structure's symmetry forbids. Where it makes a site's atoms differ, the largest is given. An NQR line leaves out the hyperfine field of that order, which would split it.", "The remaining notes are on the crystal's structure and ground state.", "A partly filled 5f shell has several states in r²SCAN, and a calculation can end in one that is up to 0.1 eV per atom above the lowest, with another gap and another ranking of the magnetic orders. In our tests, r²SCAN's volumes for metals with moments on plutonium ran from 6% too small to 10% too large.", "The ground state's moments on plutonium are the spins alone, without the orbital moments that spin–orbit coupling brings. The real moments on plutonium, and their order, may be quite different, and in many such metals they vanish.", "r²SCAN+rVV10 can give a metal moments that are too large, or that the real one lacks, and can choose the wrong order."], "caution": "Some of these results are doubtful; see the notes after them.", "values": {"sites": {"Cs1": {"Vzz_1e21_V_per_m2": -10.9, "asymmetry": 0.05, "Vzz_axis": "at 37° to its shortest bond (to Te)", "isotope": "133Cs", "quadrupole_coupling_size_MHz": 0.904, "highest_NQR_line_MHz": 0.194}, "Cs2": {"Vzz_1e21_V_per_m2": -10.4, "asymmetry": 0.05, "Vzz_axis": "at 37° to its shortest bond (to Te)", "isotope": "133Cs", "quadrupole_coupling_size_MHz": 0.863, "highest_NQR_line_MHz": 0.185}, "Pu": {"Vzz_1e21_V_per_m2": null}, "Hf": {"Vzz_1e21_V_per_m2": -2.65, "asymmetry": 0.42, "isotope": "177Hf", "quadrupole_coupling_size_MHz": 216, "highest_NQR_line_MHz": 45.5}, "Te1": {"Vzz_1e21_V_per_m2": 9.74, "asymmetry": 0.22}, "Te2": {"Vzz_1e21_V_per_m2": 8.67, "asymmetry": 0.06}}}, "structure": {"cell": {"a": 7.805, "b": 13.604, "c": 9.18, "beta": 106.59}, "sites": [["Cs", "2a", 0, 0, 0], ["Cs", "4g", 0, 0.3239, 0], ["Pu", "4h", 0, 0.1651, 0.5], ["Hf", "2d", 0, 0.5, 0.5], ["Te", "4i", 0.2555, 0, 0.6935], ["Te", "8j", 0.217, 0.3455, 0.6885]], "relaxed_in": "r²SCAN+rVV10", "starting_structure": "a calculated one from the Alexandria database"}, "ground_state": {"method": "r²SCAN+rVV10", "program": "dft", "energy_above_hull_meV_per_atom": 17, "magnetic_order": "antiferromagnetic", "kind_of_order_is_decided_in_this_method": false}, "notes_on_the_results": {"notes": ["In 10²¹ V/m², Vzz comes out as −8.37 (asymmetry 0.88) at Pu. That isn't given as a value, since the f shell may be partly filled, and this calculation can't be relied on for which of its orbitals are filled.", "At Hf, Te1 and Te2, a coarser mesh of k-points may change the gradient by up to a quarter, or by 0.04 × 10²¹ V/m² where it is small.", "Where the asymmetry is near 1, Vzz's sign and axis say little.", "The remaining notes are on the crystal's structure and ground state.", "The magnetic order is undecided, since a further order might lie lower by a rougher run, and the search that included it couldn't be completed.", "The ground state's Fermi level lies about 0.1 eV above a gap of about 0.4 eV, with 2 electrons between them for every 24 atoms. DFT can miss strong correlation in the 5f bands of plutonium, so the real states at the Fermi level may be quite different."]}, "run_times": {"this_property": ["r²SCAN+rVV10 single point with electric field gradients, with its SCF unconverged, 2 runs (24 atoms, 224 k-points, spin-polarised): 15 to 37 min each on 32 vCPUs.", "r²SCAN+rVV10 single point with electric field gradients, with its SCF unconverged, 2 runs (24 atoms, 112 k-points, spin-polarised): 17 to 29 min each on 16 vCPUs (AMD EPYC).", "r²SCAN+rVV10 single point with electric field gradients, 2 runs (24 atoms, spin-polarised): 43 min (112 k-points) and 89 min (224 k-points) on 32 vCPUs.", "Together these used 110 vCPU-hours."]}}